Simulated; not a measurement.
{"formula": "PbTe", "space_group": "Fm-3m", "property": "band gap", "method": {"name": "HSE06, without phonons or spin–orbit coupling, but for the values that name the coupling", "program": "dft", "known_error": "In our tests on 56 compounds of Tl, Pb or Bi, HSE06 without spin–orbit coupling missed the measured gap by 0.5 eV on average, and was usually too wide."}, "notes": ["The change that spin–orbit coupling makes to the gap is from HSE06 made self-consistent with it.", "The gap with the coupling is the one to compare with measurement.", "In our tests on 16 gaps under 4 eV, HSE06 with the coupling was 0.2 eV narrower than measured on average, and it can be 1 eV narrower in an ionic crystal.", "The remaining notes are on the crystal's structure and ground state.", "The ground state's two gaps alone don't show whether spin–orbit coupling has inverted the bands."], "caution": "Some of these results are doubtful; see the notes after them.", "values": {"band_gap_eV": 1.15, "gap_type": "direct", "valence_top_at": "L", "conduction_bottom_at": "L", "least_direct_gap_eV": 1.15, "band_gap_with_spin_orbit_eV": 0.19, "least_direct_gap_with_spin_orbit_eV": 0.19}, "measured": ["The measured band gap is 0.19 eV, at 4 K, taken here to be of the form with space group Fm-3m (quoted by Romero et al., arXiv:0808.3152, 2008).", "A measured gap includes the effects of vibrations and of spin–orbit coupling, which usually narrow it, and an optical one is lower again by the exciton's binding. Where the gap is indirect, a value that isn't said to be direct or indirect may be the lowest direct gap.", "Measured: band gap 0.3 eV (rock-salt).", "Measured: band gap 0.3 eV (approximate).", "Measured: band gap 0.19 eV (rock salt, 4 K, earlier experiment).", "Measured: smallest direct gap 0.32 eV (rocksalt, 300 K).", "Measured: smallest direct gap 0.32 eV (rocksalt, 300 K, direct)."], "structure": {"cell": {"a": 6.49}, "sites": [["Pb", "4a", 0, 0, 0], ["Te", "4b", 0.5, 0.5, 0.5]], "relaxed_in": "r²SCAN+rVV10", "starting_structure": "a guess, made by putting other elements into a known structure and scaling its cell"}, "ground_state": {"method": "r²SCAN+rVV10", "program": "dft", "energy_above_hull_meV_per_atom": 0, "band_gap_eV": 1.02, "band_gap_with_spin_orbit_eV": 0.09, "magnetic_order": "none"}, "notes_on_the_results": {"notes": ["In so narrow a gap the coupling may have inverted the bands, which this calculation doesn't check.", "The remaining notes are on the crystal's structure and ground state.", "The crystal's relaxation began in space group R3m with 2 atoms in the primitive cell, and ended within 0.03 Å of the higher symmetry of space group Fm-3m.", "The crystal's strongest bonds, judged by their lengths, formed layers before its relaxation, and now form a three-dimensional network."]}, "run_times": {"this_property": ["HSE06 single point with band energies (2 atoms, 6×6×6 k-mesh, bands at 1 k-point): 6 s on 16 vCPUs (AMD EPYC).", "HSE06+SOC single point (2 atoms, 6×6×6 k-mesh): 20 s on 16 vCPUs (AMD EPYC).", "HSE06+SOC single point with band energies, 4 runs (2 atoms, 6×6×6 k-mesh): from 30 s to 37 s (both of those: bands at 3 k-points) on 16 vCPUs (AMD EPYC), summing to 2.2 min.", "Together these used 43 vCPU-minutes."]}}